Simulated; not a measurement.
{"formula": "Na3Ba2YbBiSb2", "space_group": "Amm2", "property": "Bader charges", "method": {"name": "r²SCAN+rVV10, with Bader's analysis of the density", "program": "our DFT code", "known_error": "In our tests on over 100 crystals, our DFT code's and VASP's mean charges of an element differed by 0.01 e in the median, and by about 0.3 e at most, in perchlorates, where our DFT code's match a calculation with all the electrons."}, "notes": ["A Bader charge is not an oxidation state: in a salt it's usually smaller, and in an alloy it also counts how the atoms share the space.", "Our own script averages the atoms' charges, and gives any maximum of the density on a bond between two like atoms of a non-metal or metalloid to those atoms.", "The values leave out spin–orbit coupling.", "The remaining notes are on the crystal's structure and ground state.", "r²SCAN binds trivalent Yb too weakly, by about 0.6 eV for each Yb atom beyond its usual error, and divalent YbCl₂ by 0.4, in our tests against measurement.", "r²SCAN puts ytterbium's filled 4f states too high, so the real gap may be much wider than r²SCAN's."], "values": {"mean_charges_e": {"Na": 0.77, "Ba": 1.22, "Yb": 1.32, "Bi": -2.06, "Sb": -2.0}, "mean_basin_volumes_Å3": {"Na": 10.6, "Ba": 31.6, "Yb": 22.7, "Bi": 64.3, "Sb": 56.3}}, "structure": {"cell": {"a": 4.939, "b": 14.088, "c": 8.467}, "sites": [["Na", "2a", 0, 0, 0], ["Na", "4d", 0, 0.1214, 0.3647], ["Ba", "4e", 0.5, 0.2125, 0.0228], ["Yb", "2b", 0.5, 0, 0.6516], ["Bi", "2b", 0.5, 0, 0.2589], ["Sb", "4d", 0, 0.1551, 0.7338]], "relaxed_in": "r²SCAN+rVV10", "starting_structure": "a calculated one from the Open Quantum Materials Database"}, "ground_state": {"method": "r²SCAN+rVV10", "program": "our DFT code", "energy_above_hull_meV_per_atom": 29, "magnetic_order": "none"}, "notes_on_the_results": {"notes": ["The remaining notes are on the crystal's structure and ground state.", "Spin–orbit coupling takes the ground state's density of states at the Fermi level from 0.00 to 0.38 per eV per atom."]}, "run_times": {"this_property": ["Our DFT code, r²SCAN+rVV10 single point with Bader charges (9 atoms, 300 k-points): 21 s on 16 vCPUs (AMD EPYC)."]}}